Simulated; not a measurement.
{"material": "amorphous Ga₃₀As₂₁Se₄₉", "family": "selector and phase-change alloys", "design": {"base": "Se", "second": "As", "second_percent": 21, "third": "Ga", "third_percent": 30, "fourth": null, "fourth_percent": 0}, "nominal_atomic_percent": {"As": 21.0, "Ga": 30.0, "Se": 49.0}, "method": "One cell of this glass, which learned potentials quenched from the melt and DFT then relaxed. One cell's values scatter about the glass's. The melts were cooled under a load, which was chosen to bring six trial glasses near their measured densities. So fast a quench leaves more disorder than a real glass has, and the composition may really crystallise or unmix. VASP then calculated the cells in r²SCAN+rVV10 at one k-point, without spin. A learned potential proposes how the ions follow a strain or a field, and directions in which it slides are pinned. That can leave one cell's modulus a fifth too high. The moduli are Voigt's averages, an upper bound. Neighbours are counted within 0.4 Å of the sum of their covalent radii but not across four-membered rings, and their means are over the atoms. The mean bond length averages each kind of bond's median. The formation energy is from the elements' crystals and molecules, with no correction. The electrons' responses are plain r²SCAN's. The spectrum is of independent electrons on a finer mesh, with the empty bands raised by HSE06's shift. Tauc's line is fitted where α is 100,000 to 400,000 per cm. The index is at 1550 nm, from that spectrum alone. The index leaves out the defects' absorption, below the Tauc gap or under 0.25 eV in r²SCAN. A nearly gapless cell's index can be a fifth from the others'.", "check_against_measurements": {"summary": "Against measurements on chalcogenide films and glasses, this method's mean error, and its root-mean-square error in a change, were: density 3% low and 4% (32 cases, and 1 with no value); Young's modulus 14% low and 20% (32 cases); index 7% high and 11% (18 cases); dielectric constant κ 4% high and 24% (8 cases, and 2 with no value); Tauc gap 22% low and 29% (27 cases). Over amorphous materials of all sorts, they were 1% high and 2% for 50 bond lengths, and 1% high and 13% for 53 coordination numbers. Between like materials the Tauc gap did no better than predicting no change. There were too few cases to judge dielectric constant κ. No formation energy or thermal conductivity was compared.", "properties": {"density": {"bar": "met", "least_change_taken_as_resolved": "10%"}, "Young's modulus": {"bar": "missed, with an error in a change of 20%, against a bar of 13% and 44% for predicting no change", "least_change_taken_as_resolved": "22%"}, "refractive index": {"bar": "missed, with an error in a change of 11%, against a bar of 3.5% and 22% for predicting no change", "least_change_taken_as_resolved": "13%"}, "mean bond length": {"bar": "missed, with an error in a change of 2.7% among films, against a bar of 2% and 22% for predicting no change", "least_change_taken_as_resolved": "4%"}, "mean coordination number": {"bar": "missed, with an error in a change of 13% (15% among films), against a bar of 10% and 69% for predicting no change", "least_change_taken_as_resolved": "17%"}}, "failed": {"Tauc gap, between like materials": "an error in a change of 29%, against a bar of 9% and 24% for predicting no change"}}, "atoms_in_the_cell": {"As": 21, "Ga": 31, "Se": 50}, "density_g_per_cm3": 4.517, "youngs_modulus_gpa": 29.906, "mean_coordination": 3.137, "mean_bond_length_angstrom": 2.454, "formation_energy_ev_per_atom": -0.425, "static_dielectric_constant": 9.485, "refractive_index": 2.58, "tauc_gap_ev": 1.854, "bulk_modulus_gpa": 20.123, "shear_modulus_gpa": 11.94, "electronic_dielectric_constant": 6.446, "hse06_gap_between_levels_at_gamma_ev": 1.863, "failures": [], "structure_from_the_learned_potential": {"cubic_cell_side_angstrom": 14.144, "positions_angstrom": {"As": [[10.197, 10.193, 1.217], [10.724, 7.486, 3.24], [2.375, 11.405, 5.196], [11.944, 7.859, 13.289], [0.239, 5.07, 13.865], [3.888, 13.367, 5.029], [3.92, 13.913, 7.437], [11.356, 9.889, 3.438], [9.464, 10.248, 5.084], [6.534, 6.927, 9.025], [0.332, 11.355, 11.996], [1.193, 7.4, 13.866], [7.368, 5.041, 7.694], [13.558, 5.303, 11.545], [13.526, 8.704, 0.865], [6.598, 3.346, 9.258], [12.059, 5.625, 0.282], [3.53, 10.573, 3.193], [13.938, 7.723, 11.834], [12.873, 6.798, 2.283], [2.124, 0.7, 1.368]], "Ga": [[6.62, 11.6, 0.364], [3.05, 5.643, 6.743], [9.781, 13.841, 1.411], [3.653, 11.483, 10.251], [8.165, 3.213, 11.193], [0.837, 7.894, 6.466], [5.585, 8.458, 12.937], [4.894, 4.791, 3.164], [10.197, 11.525, 8.691], [2.414, 13.363, 13.469], [7.204, 10.165, 10.88], [3.586, 2.676, 1.478], [12.242, 8.949, 7.617], [6.612, 1.154, 0.137], [1.305, 2.038, 6.995], [9.277, 13.577, 11.995], [6.057, 5.091, 13.995], [13.44, 5.18, 7.147], [12.95, 1.628, 3.076], [7.395, 1.782, 3.716], [9.456, 1.35, 8.469], [4.084, 8.14, 4.837], [1.975, 0.361, 10.401], [9.705, 5.018, 8.499], [9.945, 13.892, 5.131], [1.932, 0.029, 3.824], [8.015, 6.645, 10.988], [10.424, 3.275, 5.126], [4.083, 3.464, 9.131], [8.556, 8.192, 8.413], [1.194, 4.455, 10.128]], "Se": [[13.708, 7.156, 8.509], [8.141, 3.683, 4.897], [2.023, 11.029, 13.678], [7.637, 13.817, 4.832], [5.009, 2.335, 3.522], [3.128, 5.711, 9.229], [13.515, 9.545, 5.714], [8.325, 4.968, 12.749], [3.518, 2.998, 6.823], [5.488, 9.598, 0.815], [2.487, 8.393, 3.09], [4.572, 11.736, 8.034], [5.295, 13.497, 0.959], [7.486, 1.072, 11.948], [7.303, 12.12, 12.201], [10.42, 13.657, 9.807], [3.079, 8.33, 7.05], [8.512, 1.786, 1.481], [5.039, 2.86, 13.662], [13.915, 3.209, 8.451], [4.911, 9.466, 10.752], [0.521, 12.282, 3.918], [7.971, 10.583, 8.646], [0.753, 2.027, 4.612], [2.662, 2.631, 10.938], [10.214, 6.957, 9.864], [1.39, 10.828, 9.945], [11.903, 10.216, 9.584], [5.035, 5.963, 5.32], [0.946, 5.642, 5.415], [11.594, 3.524, 3.102], [9.104, 8.087, 1.536], [10.799, 11.887, 6.305], [10.04, 8.312, 6.454], [11.012, 13.625, 13.536], [14.049, 1.47, 0.952], [6.818, 5.566, 2.001], [0.313, 13.924, 12.036], [11.04, 1.356, 6.588], [5.534, 9.943, 4.421], [8.472, 11.804, 1.994], [1.44, 13.976, 8.073], [7.106, 1.327, 8.086], [10.274, 3.104, 9.961], [2.768, 4.786, 2.104], [11.131, 5.184, 6.497], [11.454, 13.715, 3.21], [4.64, 6.34, 12.592], [3.962, 13.566, 11.459], [8.082, 8.566, 12.421]]}}, "structure_relaxed_by_dft": {"cubic_cell_side_angstrom": 14.136, "positions_angstrom": {"As": [[10.134, 10.11, 1.174], [10.891, 7.502, 3.282], [2.34, 11.436, 5.317], [11.956, 7.85, 13.279], [0.3, 5.065, 13.779], [3.904, 13.349, 5.057], [3.934, 13.94, 7.461], [11.375, 9.95, 3.389], [9.439, 10.242, 5.041], [6.534, 6.914, 9.071], [0.357, 11.518, 12.095], [1.276, 7.389, 13.749], [7.338, 5.029, 7.702], [13.51, 5.379, 11.492], [13.641, 8.723, 0.769], [6.548, 3.343, 9.276], [12.147, 5.62, 0.331], [3.471, 10.678, 3.271], [13.929, 7.783, 11.76], [13.038, 6.86, 2.267], [2.148, 0.717, 1.378]], "Ga": [[6.657, 11.461, 0.369], [3.019, 5.665, 6.712], [9.747, 13.799, 1.418], [3.647, 11.52, 10.268], [8.155, 3.218, 11.184], [0.819, 7.898, 6.393], [5.599, 8.421, 12.931], [4.916, 4.805, 3.168], [10.174, 11.508, 8.673], [3.124, 13.275, 13.771], [7.181, 10.14, 10.873], [3.527, 2.733, 1.5], [12.196, 8.911, 7.546], [6.585, 1.174, 0.083], [1.299, 2.007, 6.997], [9.238, 13.556, 11.991], [6.113, 5.059, 13.979], [13.426, 5.169, 7.093], [12.963, 1.596, 3.082], [7.345, 1.773, 3.743], [9.43, 1.342, 8.461], [4.075, 8.178, 4.81], [1.872, 0.353, 10.46], [9.7, 5.0, 8.476], [9.928, 13.87, 5.129], [1.954, 0.057, 3.844], [8.027, 6.631, 11.011], [10.403, 3.248, 5.111], [4.016, 3.456, 9.146], [8.54, 8.181, 8.399], [1.133, 4.47, 10.092]], "Se": [[13.685, 7.144, 8.451], [8.114, 3.669, 4.926], [2.091, 11.157, 13.76], [7.608, 13.791, 4.851], [4.967, 2.343, 3.549], [3.086, 5.709, 9.209], [13.477, 9.548, 5.656], [8.386, 4.945, 12.776], [3.501, 3.003, 6.823], [5.465, 9.51, 0.85], [2.483, 8.459, 3.053], [4.586, 11.748, 8.063], [5.29, 13.43, 0.965], [7.447, 1.065, 11.901], [7.249, 12.091, 12.224], [10.389, 13.633, 9.813], [3.048, 8.337, 7.031], [8.45, 1.744, 1.494], [5.0, 2.862, 13.655], [13.872, 3.2, 8.414], [4.885, 9.466, 10.767], [0.517, 12.313, 3.959], [7.937, 10.562, 8.626], [0.763, 2.075, 4.601], [2.582, 2.653, 10.945], [10.213, 6.943, 9.845], [1.382, 10.894, 10.018], [11.904, 10.193, 9.512], [5.024, 5.986, 5.311], [0.924, 5.638, 5.352], [11.537, 3.459, 3.056], [9.082, 8.026, 1.701], [10.784, 11.858, 6.299], [9.969, 8.272, 6.387], [10.972, 13.576, 13.544], [14.013, 1.266, 0.944], [6.86, 5.51, 2.002], [0.071, 13.925, 11.857], [11.026, 1.343, 6.592], [5.533, 9.99, 4.411], [8.451, 11.758, 2.027], [1.477, 13.94, 8.063], [7.074, 1.34, 8.081], [10.267, 3.094, 9.948], [2.787, 4.877, 2.099], [11.107, 5.172, 6.462], [11.433, 13.67, 3.206], [4.718, 6.284, 12.527], [3.969, 13.656, 11.423], [8.103, 8.572, 12.43]]}}, "run_times": ["melt and quench on a learned NEP in LAMMPS, and an anneal on PET-MAD-S 1.6, 6 runs (98 to 102 atoms): 813 to 1,513 s each on 4 vCPUs (AMD EPYC, Intel Xeon).", "r²SCAN+rVV10 relaxation in VASP, 6 runs (98 to 102 atoms): 368 to 935 s each on 16 vCPUs (AMD EPYC, Intel Xeon).", "r²SCAN response to a field in VASP, 4 runs (98 to 102 atoms): 1,291 to 2,281 s each on 16 vCPUs (AMD EPYC, Intel Xeon).", "r²SCAN+rVV10 force constants in VASP, 4 runs (98 to 102 atoms): 375 to 735 s each on 16 vCPUs (AMD EPYC, Intel Xeon).", "r²SCAN+rVV10 elastic constants in VASP, 6 runs (98 to 102 atoms): 665 to 1,028 s each on 16 vCPUs (AMD EPYC, Intel Xeon).", "HSE06 levels in VASP, 4 runs (98 to 102 atoms): 132 to 226 s each on 16 vCPUs (AMD EPYC, Intel Xeon).", "r²SCAN optical spectrum in VASP, 4 runs (98 to 102 atoms): 337 to 435 s each on 16 vCPUs (AMD EPYC, Intel Xeon)."]}